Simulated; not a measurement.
{"formula": "Y3Fe6Co2Ni", "space_group": "R-3m", "property": "magnetic moments under pressure", "method": {"name": "r²SCAN, from cells of slightly less and more volume with the shape and atoms relaxed, at 0 K", "program": "dft", "known_error": "In our tests of r²SCAN on three strongly magnetic metals, the net moment's fall with pressure was within 12% of the measured one in two of them, but three times too small in YFe₂, and in 29 crystals whose d ln m/d ln V was 1 or more, another meta-GGA found no magnetic order in half, and typically differed by a factor of two in the rest."}, "notes": ["The remaining notes are on the crystal's structure and ground state.", "r²SCAN puts the magnetic metals Cr, Fe and Co too low in energy beside many of their compounds, so one that has been made can seem unstable, most of all where that element is among its competing phases.", "r²SCAN can give a metal moments that are too large, or that the real one lacks, and can choose the wrong order."], "values": {"log_moment_slope_with_log_volume": 0.67, "hydrostatic_bulk_modulus_GPa": 114}, "structure": {"cell": {"a": 5.132, "c": 24.481}, "sites": [["Y", "3a", 0, 0, 0], ["Y", "6c", 0, 0, 0.1419], ["Fe", "18h", 0.1668, 0.8332, 0.253], ["Co", "6c", 0, 0, 0.3317], ["Ni", "3b", 0, 0, 0.5]], "relaxed_in": "r²SCAN", "starting_structure": "a calculated one from the Open Quantum Materials Database"}, "ground_state": {"method": "r²SCAN", "program": "dft", "energy_above_hull_meV_per_atom": 83, "magnetic_order": "ferromagnetic"}, "notes_on_the_results": {"notes": ["With 2% less and more volume (steps of 0.02 in ln V), and the shape and atoms relaxed, in the same magnetic order, the pressure changes by +2.37 and −2.18 GPa, which is a bulk modulus of 114 GPa. Each 1% of volume changes a by 0.36% and c by 0.28%.", "The integral of the spin density's size, which is 2.11 μB per atom, changes by −1.36% when squeezed and by +1.32% when stretched, so d ln m/d ln V is 0.67. The net moment changes by −0.164 and +0.161 μB per formula unit."]}, "run_times": {"this_property": ["r²SCAN relaxation in a fixed cell, 5 runs (12 atoms, 500 k-points, spin-polarised): from 22 s (2 steps) to 42 s (3 steps) on 16 vCPUs, summing to 2.5 min."]}}